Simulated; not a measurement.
{"material": "amorphous Al₀.₇Ta₀.₃O₁.₈ on GaN", "family": "amorphous insulators on GaN and silicon carbide", "design": {"channel": "GaN", "host": "Al", "guest": "Ta", "share": 0.3, "nitrogen": 0}, "what": "one cell of amorphous Al₀.₇Ta₀.₃O₁.₈", "formula": "Al28Ta12O72", "method": "Quenched from the melt with the learned potential PET-MAD, which also gave the vibrations, and relaxed with its cell in r²SCAN (our DFT code). The gap with vibrations is from one snapshot, so its difference from the gap at rest is noisy. A gap is at Γ. It passes over one filled level for every 20 anions, and up to as many empty ones that are spread over fewer than ten atoms. The number of empty levels that are passed over is 4 in r²SCAN, 4 in HSE06, and in dielectric-dependent PBE0 4 at rest and 3 in the snapshot. So those four gaps may not all end on the same level. With 3 empty levels passed over in each, and the same filled ones, the gaps would be 4.23, 5.42, 6.97 and 6.59 eV. Our DFT code is version 0.2.0, and VASP is version 6.6.1, in our patched build r10. PET-MAD gives forces in two ways, as the gradient of its energy and by a quicker direct prediction, which needn't agree with it. This cell was quenched with the gradient, and the glasses in the method's own check against measurements with the direct forces. The optical permittivity is from r²SCAN in VASP.", "check_against_measurements": {"summary": "Barriers for holes were compared with 18 photoemission values from three groups, mostly of simple oxides on GaN. A change of insulator within one group's values was 0.63 eV off, against 1.03 eV for predicting no change, but among the metal oxides alone it was hardly better than predicting no change. Barriers for electrons failed the same check (1.6 eV off, no better than no change), and oxynitrides, the interface's own dipole and the other properties are unchecked.", "properties": {"barrier for holes": {"bar": "missed, with an error in a change of 0.63 eV, where 0.5 was allowed and predicting no change gives 1.03", "least_change_taken_as_resolved": "0.65 eV"}}, "failed": {"barrier for electrons": "an error in a change of 1.63 eV, against a bar of 0.50 and 1.60 for predicting no change"}}, "known_limit": "Against 12 measured cases on GaN and SiC, ten of this method's conduction edges were within about 0.8 eV, as often high as low. MgO's was about 3 eV too low, and that of an oxide of Al and Ti 1.5 eV too high. So a change in the barrier for electrons between insulators was no better than predicting none.", "caveats": ["By our own rule, a cell is partly crystallised if its cations' strongest Bragg peak is over half a perfect crystal's. Glassy ones have 0.15 to 0.4 of it, and some lie between.", "The hybrid's gaps of these glasses can miss those of real films by about 2 eV either way. Silica's is 9.9 eV against a measured 8.9 (Afanas'ev and Stesmans, 2000), and MgO's barriers on GaN are 2.3 eV for holes and 0.1 for electrons, against a measured 1.2 and 2.8 (Supardan and colleagues, 2019)."], "quench_ps": 13.8, "partly_crystallised": false, "density_g_cm3": 4.447, "optical_permittivity_zz": 3.053, "gap_ev": {"r2scan": 4.281, "hse06": 5.475, "dielectric_dependent_pbe0": 7.021, "dielectric_dependent_pbe0_with_vibrations": 6.593}, "cations": {"Al": {"anions_around": 4.357, "median_bond_angstrom": 1.791}, "Ta": {"anions_around": 5.667, "median_bond_angstrom": 1.971}}, "largest_force_left_ev_angstrom": 0.018, "structure_from_learned_potential": {"lattice_angstrom": [[11.52, 0.0, 0.0], [0.0, 11.52, 0.0], [0.0, 0.0, 11.52]], "sites_fractional": [["O", 0.7378, 0.6888, 0.7713], ["O", 0.7468, 0.3727, 0.7791], ["O", 0.5014, 0.1466, 0.4502], ["Al", 0.8014, 0.6608, 0.2812], ["Al", 0.3214, 0.834, 0.0346], ["O", 0.5416, 0.5124, 0.8296], ["O", 0.1406, 0.5687, 0.239], ["Al", 0.2513, 0.2957, 0.9705], ["Al", 0.2879, 0.9019, 0.5926], ["O", 0.9348, 0.0368, 0.614], ["Al", 0.1327, 0.3098, 0.7294], ["O", 0.3755, 0.4973, 0.2353], ["O", 0.1925, 0.9077, 0.9933], ["Al", 0.5061, 0.273, 0.3657], ["Al", 0.9589, 0.3724, 0.5624], ["Al", 0.6749, 0.9375, 0.2579], ["Ta", 0.042, 0.8247, 0.9621], ["O", 0.3253, 0.6182, 0.8587], ["Al", 0.4968, 0.6347, 0.6098], ["O", 0.6264, 0.5374, 0.6067], ["O", 0.3615, 0.1031, 0.2494], ["O", 0.9779, 0.3544, 0.7147], ["Ta", 0.8088, 0.4435, 0.0679], ["Al", 0.0949, 0.7239, 0.2429], ["O", 0.3262, 0.9041, 0.4327], ["O", 0.7961, 0.9219, 0.7564], ["O", 0.342, 0.3031, 0.3683], ["Al", 0.6708, 0.8258, 0.7205], ["O", 0.5089, 0.419, 0.4356], ["O", 0.5862, 0.8949, 0.1442], ["O", 0.5147, 0.5303, 0.0604], ["O", 0.8732, 0.1702, 0.2233], ["O", 0.6732, 0.3005, 0.3617], ["O", 0.4993, 0.2817, 0.2039], ["O", 0.4292, 0.8714, 0.9358], ["Ta", 0.5574, 0.014, 0.5217], ["Al", 0.3565, 0.6485, 0.2039], ["O", 0.8049, 0.3848, 0.5495], ["O", 0.1739, 0.3596, 0.8624], ["O", 0.3363, 0.9015, 0.1719], ["O", 0.1977, 0.1083, 0.3982], ["Al", 0.2451, 0.4939, 0.5967], ["O", 0.2121, 0.1516, 0.9638], ["O", 0.7412, 0.6012, 0.1482], ["O", 0.7664, 0.5502, 0.9319], ["O", 0.8857, 0.1442, 0.8263], ["Ta", 0.5831, 0.9454, 0.9893], ["Al", 0.5959, 0.6541, 0.1086], ["O", 0.2466, 0.7507, 0.5731], ["O", 0.7057, 0.7731, 0.3169], ["Ta", 0.0284, 0.4822, 0.3063], ["O", 0.0063, 0.2458, 0.4989], ["O", 0.5057, 0.6926, 0.2319], ["O", 0.5665, 0.9218, 0.3784], ["O", 0.9986, 0.9891, 0.0669], ["Al", 0.7897, 0.9927, 0.6216], ["Al", 0.8786, 0.2992, 0.8205], ["O", 0.0599, 0.7373, 0.094], ["Al", 0.7293, 0.2225, 0.2353], ["O", 0.6366, 0.0982, 0.2369], ["O", 0.1068, 0.7338, 0.845], ["Ta", 0.6854, 0.5193, 0.7738], ["O", 0.5274, 0.7501, 0.7029], ["O", 0.2653, 0.7236, 0.3046], ["O", 0.0045, 0.9625, 0.8524], ["O", 0.2749, 0.5424, 0.4514], ["O", 0.736, 0.002, 0.9807], ["O", 0.1609, 0.9791, 0.586], ["O", 0.9535, 0.6606, 0.2975], ["O", 0.5882, 0.9246, 0.8128], ["Al", 0.3681, 0.4522, 0.379], ["Al", 0.5587, 0.7643, 0.3576], ["Al", 0.4485, 0.8681, 0.7776], ["Ta", 0.683, 0.4375, 0.465], ["O", 0.7442, 0.5505, 0.3773], ["O", 0.3007, 0.8473, 0.7458], ["Al", 0.1439, 0.0477, 0.0391], ["Ta", 0.2277, 0.2271, 0.2712], ["O", 0.1426, 0.0919, 0.1915], ["Al", 0.4251, 0.3975, 0.1246], ["O", 0.6848, 0.0967, 0.581], ["Al", 0.424, 0.5293, 0.9305], ["O", 0.8255, 0.9386, 0.2332], ["O", 0.982, 0.0316, 0.3919], ["O", 0.4707, 0.6938, 0.4651], ["Al", 0.004, 0.0729, 0.7501], ["Ta", 0.0709, 0.0978, 0.5153], ["O", 0.107, 0.8807, 0.2747], ["Al", 0.4934, 0.1259, 0.1711], ["O", 0.6333, 0.7466, 0.9899], ["O", 0.1085, 0.1617, 0.6951], ["O", 0.8935, 0.36, 0.9612], ["O", 0.1422, 0.5733, 0.6752], ["O", 0.9128, 0.4488, 0.1922], ["O", 0.6841, 0.8823, 0.5751], ["O", 0.7142, 0.3294, 0.1229], ["Ta", 0.2333, 0.6852, 0.7465], ["O", 0.21, 0.3529, 0.608], ["O", 0.2743, 0.3026, 0.132], ["O", 0.005, 0.4833, 0.4661], ["Al", 0.8498, 0.9883, 0.8845], ["Al", 0.7641, 0.707, 0.9256], ["Al", 0.3082, 0.6984, 0.4479], ["O", 0.5065, 0.0845, 0.0272], ["O", 0.8758, 0.8036, 0.9487], ["O", 0.4398, 0.9633, 0.6276], ["Ta", 0.9542, 0.0299, 0.2301], ["O", 0.1052, 0.3338, 0.2967], ["O", 0.3695, 0.5688, 0.6496], ["O", 0.3264, 0.6876, 0.0657], ["O", 0.3807, 0.388, 0.9748], ["Ta", 0.2557, 0.9587, 0.2974]]}, "structure_after_r2scan": {"lattice_angstrom": [[11.615, 0.132, 0.106], [0.132, 11.105, 0.006], [0.106, 0.006, 11.81]], "sites_fractional": [["O", 0.7253, 0.6951, 0.7841], ["O", 0.7421, 0.3752, 0.7841], ["O", 0.5053, 0.1517, 0.4504], ["Al", 0.7929, 0.6546, 0.2827], ["Al", 0.3195, 0.8188, 0.0202], ["O", 0.5326, 0.5231, 0.8493], ["O", 0.141, 0.5857, 0.2524], ["Al", 0.2531, 0.2937, 0.9691], ["Al", 0.2911, 0.9113, 0.595], ["O", 0.9318, 0.0316, 0.609], ["Al", 0.1326, 0.3104, 0.7259], ["O", 0.3743, 0.4929, 0.2382], ["O", 0.1898, 0.892, 0.9833], ["Al", 0.5153, 0.2739, 0.359], ["Al", 0.9563, 0.3753, 0.5607], ["Al", 0.6797, 0.9381, 0.2558], ["Ta", 0.0348, 0.8249, 0.9547], ["O", 0.3247, 0.6382, 0.8616], ["Al", 0.4922, 0.6356, 0.614], ["O", 0.6193, 0.5342, 0.6189], ["O", 0.3709, 0.0825, 0.2561], ["O", 0.9769, 0.3617, 0.7099], ["Ta", 0.8208, 0.4403, 0.0674], ["Al", 0.0613, 0.7225, 0.2274], ["O", 0.3273, 0.8976, 0.4362], ["O", 0.7881, 0.9254, 0.7515], ["O", 0.3472, 0.2976, 0.3677], ["Al", 0.6632, 0.8319, 0.7221], ["O", 0.5082, 0.4211, 0.4348], ["O", 0.5684, 0.9318, 0.1528], ["O", 0.5203, 0.5194, 0.0704], ["O", 0.8849, 0.1737, 0.2276], ["O", 0.679, 0.3069, 0.3606], ["O", 0.5033, 0.2719, 0.2051], ["O", 0.4293, 0.8694, 0.9332], ["Ta", 0.5584, 0.016, 0.5222], ["Al", 0.3697, 0.648, 0.2056], ["O", 0.8032, 0.3833, 0.5497], ["O", 0.1759, 0.3509, 0.8579], ["O", 0.3251, 0.8936, 0.1511], ["O", 0.1935, 0.094, 0.392], ["Al", 0.248, 0.4984, 0.595], ["O", 0.222, 0.1429, 0.9662], ["O", 0.7432, 0.5916, 0.1545], ["O", 0.7609, 0.5518, 0.94], ["O", 0.8783, 0.1458, 0.8159], ["Ta", 0.5756, 0.9532, 0.9867], ["Al", 0.6016, 0.6423, 0.1141], ["O", 0.2628, 0.7531, 0.5803], ["O", 0.7036, 0.7793, 0.3059], ["Ta", 0.034, 0.4788, 0.3054], ["O", 0.0057, 0.2451, 0.4951], ["O", 0.5148, 0.6911, 0.234], ["O", 0.5686, 0.9241, 0.3818], ["O", 0.0077, 0.9882, 0.0663], ["Al", 0.787, 0.9939, 0.6181], ["Al", 0.8778, 0.3053, 0.8147], ["O", 0.0391, 0.7262, 0.0824], ["Al", 0.7403, 0.2263, 0.2396], ["O", 0.6505, 0.1017, 0.2476], ["O", 0.0998, 0.7313, 0.84], ["Ta", 0.672, 0.5243, 0.7847], ["O", 0.5219, 0.7548, 0.7045], ["O", 0.2954, 0.7399, 0.3039], ["O", 0.997, 0.9621, 0.8476], ["O", 0.2814, 0.5529, 0.4544], ["O", 0.7266, 0.0057, 0.9728], ["O", 0.1551, 0.9721, 0.5827], ["O", 0.9395, 0.6589, 0.294], ["O", 0.58, 0.9363, 0.8122], ["Al", 0.3673, 0.452, 0.3804], ["Al", 0.5613, 0.7636, 0.3595], ["Al", 0.4425, 0.8772, 0.7781], ["Ta", 0.6783, 0.4385, 0.4737], ["O", 0.7324, 0.5603, 0.3894], ["O", 0.2952, 0.8629, 0.7485], ["Al", 0.1551, 0.0382, 0.0429], ["Ta", 0.2429, 0.2145, 0.272], ["O", 0.1543, 0.0778, 0.1919], ["Al", 0.4259, 0.3888, 0.1264], ["O", 0.6847, 0.1027, 0.5752], ["Al", 0.413, 0.5498, 0.9533], ["O", 0.8307, 0.9362, 0.2208], ["O", 0.9781, 0.0203, 0.3884], ["O", 0.4795, 0.6939, 0.4698], ["Al", 0.9979, 0.071, 0.7418], ["Ta", 0.0658, 0.0892, 0.5069], ["O", 0.1043, 0.8678, 0.2688], ["Al", 0.5067, 0.1014, 0.1765], ["O", 0.6337, 0.7563, 0.0108], ["O", 0.1031, 0.1596, 0.69], ["O", 0.8999, 0.3584, 0.954], ["O", 0.1437, 0.5805, 0.6727], ["O", 0.9286, 0.4431, 0.1858], ["O", 0.6817, 0.8802, 0.5771], ["O", 0.7261, 0.3259, 0.1225], ["Ta", 0.2345, 0.6916, 0.7443], ["O", 0.2089, 0.3539, 0.6055], ["O", 0.2808, 0.2879, 0.1324], ["O", 0.9976, 0.4847, 0.4587], ["Al", 0.8411, 0.9878, 0.8766], ["Al", 0.7577, 0.7127, 0.932], ["Al", 0.3202, 0.7166, 0.4486], ["O", 0.5029, 0.0984, 0.0256], ["O", 0.8669, 0.8136, 0.943], ["O", 0.4371, 0.9719, 0.6267], ["Ta", 0.9606, 0.0245, 0.2281], ["O", 0.1203, 0.3329, 0.2984], ["O", 0.369, 0.5644, 0.6578], ["O", 0.3459, 0.6683, 0.0623], ["O", 0.3675, 0.4011, 0.9849], ["Ta", 0.2597, 0.9347, 0.2904]]}, "run_times": ["r²SCAN and HSE06 on the channel's crystal in our DFT code (4 atoms): 11 s on 16 vCPUs (Intel Xeon).", "melt and quench of the insulator on the channel with PET-MAD, 10 runs (289 atoms): 720 to 1,688 s each on 16 vCPUs (AMD EPYC, Intel Xeon).", "r²SCAN relaxation of the stack in our DFT code, 10 runs (379 atoms): 298 to 665 s each on 16 vCPUs (AMD EPYC, Intel Xeon).", "melt, quench and vibrations of the glass with PET-MAD, on its energy's gradient, 6 runs (112 atoms): 3,404 to 3,529 s each on 4 vCPUs (AMD EPYC).", "r²SCAN relaxation of the glass in our DFT code, 6 runs (112 atoms): 133 to 341 s each on 16 vCPUs (AMD EPYC, Intel Xeon).", "levels of the glass in our DFT code, once with HSE06 and twice with dielectric-dependent PBE0, 6 runs (112 atoms): 190 to 817 s each on 16 vCPUs (AMD EPYC, Intel Xeon)."]}